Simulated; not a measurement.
{"formula": "Na3CoGa3O8", "space_group": "R-3m", "property": "Bader charges", "method": {"name": "r²SCAN+U (U = 2.3 eV on Co), with Bader's analysis of the density", "program": "our DFT code", "known_error": "In our tests on over 100 crystals, our DFT code's and VASP's mean charges of an element differed by 0.01 e in the median, and by about 0.3 e at most, in perchlorates, where our DFT code's match a calculation with all the electrons."}, "notes": ["Sites are numbered by element in the order of the structure's list, and are given only where an element's atoms differ by 0.05 e or more.", "A Bader charge is not an oxidation state: in a salt it's usually smaller, and in an alloy it also counts how the atoms share the space.", "Our own script averages the atoms' charges, and gives any maximum of the density on a bond between two like atoms of a non-metal or metalloid to those atoms.", "The remaining notes are on the crystal's structure and ground state.", "In our tests on oxides, the gap in r²SCAN with a U missed measured ones by 0.5 eV on average, and was about as often too wide as too narrow.", "r²SCAN+U can choose the wrong magnetic order, or give one to a crystal that really has none."], "caution": "The crystal's structure or ground state is in some doubt; see the notes after the results.", "structure": {"cell": {"a": 5.863, "c": 16.106}, "sites": [["Na", "9d", 0.5, 0, 0.5], ["Co", "3a", 0, 0, 0], ["Ga", "9e", 0.5, 0, 0], ["O", "6c", 0, 0, 0.2684], ["O", "18h", 0.1592, 0.8408, 0.0625]], "relaxed_in": "r²SCAN+U (U = 2.3 eV on Co)", "starting_structure": "a calculated one from the Alexandria database"}, "values": {"mean_charges_e": {"Na": 0.87, "Co": 1.65, "Ga": 1.96, "O": -1.27}, "charges_of_unlike_sites_e": {"O1": -1.39, "O2": -1.23}, "mean_basin_volumes_Å3": {"Na": 7.8, "Co": 6.8, "Ga": 7.1, "O": 13.5}}, "ground_state": {"method": "r²SCAN+U", "program": "our DFT code", "energy_above_hull_meV_per_atom": 17, "magnetic_order": "ferromagnetic", "kind_of_order_is_decided_in_this_method": false}, "notes_on_the_results": {"notes": ["The remaining notes are on the crystal's structure and ground state.", "The magnetic order is undecided, since the lowest states are too close to rank with confidence.", "The gap depends on the order: in r²SCAN+U and on the same k-points, another state, with opposed spins and no net moment, has a gap that is 0.18 eV wider."]}, "run_times": {"this_property": ["Our DFT code, r²SCAN+U single point with Bader charges (15 atoms, 320 k-points, spin-polarised): 21 s on 16 vCPUs (Intel Xeon)."]}}